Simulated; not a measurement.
{"formula": "NdBi2O4I", "space_group": "P4/mmm", "property": "point defect", "of": {"defect": "O on I's site"}, "method": {"name": "HSE06 supercell at one k-point, with the atoms held where r²SCAN left them after a search in PBEsol, and corrected for its size", "program": "VASP 6.6.1, with our DFT code for the band gap and the permittivities, and pydefect 0.10.1 for the correction"}, "notes": ["Charges from +1 to −1 were calculated, in a supercell of 64 atoms whose images lie 11.3 Å apart. There, at one mean-value k-point, away from Γ, VASP relaxed nine defect structures with PBEsol, and then, with r²SCAN, the best at each charge that the defect held. A relaxation stops, often at its first step in the second functional, once it is predicted to gain under 4 meV more in the first or 8 meV in the second, and that gain is counted. One that runs out of steps may have up to 50 meV left. The size correction (after Kumagai and Oba) uses a static permittivity of 17 to 37 by axis.", "The remaining notes are on the crystal's structure and ground state.", "Nd is calculated as trivalent, with its 4f electrons held in the core, so their moment and levels are left out. Its PAW file is pslibrary's, regenerated with an added f projector that was set by agreement with VASP.", "The gap in r²SCAN is typically 20 to 30% too narrow, by our tests.", "With spin–orbit coupling a gap in r²SCAN is usually too narrow, so it needn't be nearer the real one than the gap without.", "The ground state's values with spin–orbit coupling are our DFT code's without it, plus the changes that VASP finds in r²SCAN, since our DFT code can't add it with our PAW files that hold 4f electrons in the core."], "caution": "Some of these results are doubtful; see the notes after them.", "structure": {"cell": {"a": 3.978, "c": 9.744}, "sites": [["Nd", "1a", 0, 0, 0], ["Bi", "2h", 0.5, 0.5, 0.2587], ["O", "4i", 0, 0.5, 0.1499], ["I", "1b", 0, 0, 0.5]], "relaxed_in": "r²SCAN", "starting_structure": "a measured one from the Crystallography Open Database"}, "values": {"host_band_gap_eV": 2.04, "stable_charges": [1, -1], "transition_levels": [{"charges": "+1/-1", "above_valence_band_eV": 0.9, "below_conduction_band_eV": 1.15}]}, "ground_state": {"method": "r²SCAN", "program": "our DFT code", "energy_above_hull_meV_per_atom": 0, "magnetic_order_without_4f_moments": "none"}, "notes_on_the_results": {"notes": ["VASP then ran HSE06 on four of the defect's structures and on the perfect cell, with the atoms held. Those are the states that were stable in r²SCAN or might become so, and the hybrid hasn't tested any other charge. The valence-band top is the perfect cell's highest level, moved by r²SCAN's step from its k-point to the true top, and the gap of 2.0 eV is HSE06's by our DFT code. These values leave out spin–orbit coupling, which narrows the ground state's gap by 0.34 eV. The 4f electrons of Nd are held in the core, so any band edge, level or trapping that they would bring is left out.", "As the Fermi level rises through the gap, the defect's charge goes from +1 to −1. (+1/−1) lies 0.90 eV above the valence-band top and 1.15 eV below the conduction-band bottom. It takes more than one electron at once (negative U), and there the charge 0 lies 0.62 eV higher.", "Counting from the valence-band top, the study from r²SCAN's energies, in the same gap, has (+1/−1) at 0.88 eV.", "At a charge of −1, it has 4 Bi at 2.17 to 3.57 Å, 4 O at 2.69 to 3.56 Å, 3 I at 3.48 to 4.07 Å and 1 Nd at 3.84 Å, where I had 8 Bi at 3.67 Å, 8 O at 3.95 Å, 4 I at 3.98 Å and 2 Nd at 4.87 Å (of which 1 Nd is now 6.11 Å away, 4 Bi are now 4.26 to 4.93 Å away, 4 O are now 4.75 to 5.34 Å away and 1 I is now 4.71 Å away), and lies 1.4 Å off the site. At a charge of +1, it has 1 I at 1.95 Å, 4 Bi at 2.67 to 3.49 Å, 2 O at 2.98 to 3.88 Å and 1 Nd at 4.95 Å, where I had 8 Bi at 3.67 Å, 8 O at 3.95 Å, 4 I at 3.98 Å and 2 Nd at 4.87 Å (of which 1 Nd is now 5.80 Å away, 4 Bi are now 5.07 to 5.52 Å away, 6 O are now 4.18 to 5.76 Å away and 3 I are now 4.46 to 6.17 Å away), and lies 2.3 Å off the site.", "At a charge of +1 it has moved so far that it is really an interstitial beside a vacancy. Only the nearest neighbours are listed, so longer bonds may be left out.", "The remaining notes are on the crystal's structure and ground state.", "The ground state's band edges weren't searched for again with spin–orbit coupling, so its gap with that may be too wide."], "on_the_method": {"known_error": "This sort of defect wasn't checked systematically, but donors' levels deeper than 0.1 eV were 0.3 eV from measured ones on average, and anion vacancies' 0.5 eV."}}, "run_times": {"this_property": ["Our DFT code, r²SCAN single point, 2 runs (8 atoms): 6 s (64 k-points) and 10 s (256 k-points) on 4 vCPUs (Intel Xeon).", "Our DFT code, HSE06 single point with band energies (8 atoms, 64 k-points, bands at 1 k-point): 30 s on 16 vCPUs (Intel Xeon).", "Our DFT code, r²SCAN single point with band energies (8 atoms, 150 k-points, bands at 4 k-points): 7 s on 4 vCPUs (Intel Xeon).", "Our DFT code, r²SCAN DFPT Γ-point phonons, permittivity and Born charges with their ground state (8 atoms, 100 k-points, 400-point k-mesh for the field's response in a reduced basis, 864-point k-mesh for the sum of the electric susceptibility): 2.0 min on 16 vCPUs (AMD EPYC).", "pydefect, finite-size charge corrections, 13 runs: 2 to 3 s each on 4 vCPUs, summing to 31 s.", "Its runs, timed or not, include those on the perfect crystal, and the semilocal search for the defect's structures."]}}